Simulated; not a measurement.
{"formula": "C2H9AsN4O4S", "space_group": "P-1", "property": "relaxed structure and formation energy", "method": {"name": "r²SCAN+rVV10", "program": "dft", "known_error": "On molecular and organic crystals with hydrogen in our tests, none with a Hubbard U, it put 14 formation energies 0.1 eV per atom below their measured enthalpies, and made volumes 5% too small, on average. Its competing phases and elements may have used any of our builds. Put on one zero, their energies agreed within 0.13 meV per atom in nine of ten, but about one magnetic run in fifty ended in another state."}, "notes": ["The hull is built from a list of measured and predicted phases of these elements, in the same method. Most of those were relaxed by a learned potential and then loosely by DFT, which in a few left the potential's cell as it was.", "The formation energy leaves out zero-point energy, which matters with so much hydrogen, and in our tests those of compounds rich in N–H bonds lay 0.06 to 0.19 eV per atom below their measured enthalpies.", "The cohesive energy is relative to free atoms, and not to free molecules.", "An organic compound can lie far above the hull and still keep, since its bonds change only over high barriers.", "The groups are judged by their atoms' distances, and leave out bonds to metals.", "A label such as C1 counts that element's sites, in the structure's order.", "Our list of phases has no other structure of this formula, so none was compared.", "In a crystal of molecules, the gap in r²SCAN+rVV10 was typically 35 to 45% narrower than by G₀W₀ in our tests."], "structure": {"cell": {"a": 4.761, "b": 8.318, "c": 10.838, "alpha": 91.81, "beta": 88.25, "gamma": 91.73}, "sites": [["C", "2i", 0.097, 0.138, 0.2648], ["C", "2i", 0.1637, 0.6482, 0.6191], ["H", "2i", 0.0175, 0.9001, 0.2857], ["H", "2i", 0.1524, 0.3764, 0.2476], ["H", "2i", 0.0987, 0.4238, 0.6932], ["H", "2i", 0.1432, 0.9647, 0.6033], ["H", "2i", 0.33, 0.5842, 0.9027], ["H", "2i", 0.3333, 0.4345, 0.5681], ["H", "2i", 0.3283, 0.2144, 0.1164], ["H", "2i", 0.2914, 0.2316, 0.8684], ["H", "2i", 0.3555, 0.0107, 0.1457], ["As", "2i", 0.2641, 0.6539, 0.1021], ["O", "2i", 0.0102, 0.2787, 0.8156], ["O", "2i", 0.1712, 0.6396, 0.9497], ["O", "2i", 0.3922, 0.4862, 0.1544], ["O", "2i", 0.4781, 0.1936, 0.8983], ["N", "2i", 0.0084, 0.9868, 0.6765], ["N", "2i", 0.0349, 0.2925, 0.2975], ["N", "2i", 0.1882, 0.4907, 0.6238], ["N", "2i", 0.2768, 0.12, 0.1696], ["S", "2i", 0.3534, 0.7599, 0.5171]], "relaxed_in": "r²SCAN+rVV10", "before_relaxation": {"source": "a measured one from the Crystallography Open Database", "space_group": "P-1", "cell": {"a": 4.725, "b": 8.407, "c": 11.384, "alpha": 89.4, "beta": 86.84, "gamma": 88.87}, "sites": [["C", "2i", 0.0922, 0.1389, 0.259], ["C", "2i", 0.1611, 0.648, 0.6244], ["H", "2i", 0.019, 0.937, 0.269], ["H", "2i", 0.111, 0.356, 0.253], ["H", "2i", 0.118, 0.434, 0.683], ["H", "2i", 0.15, 0.969, 0.629], ["H", "2i", 0.289, 0.618, 0.923], ["H", "2i", 0.29, 0.45, 0.576], ["H", "2i", 0.306, 0.213, 0.134], ["H", "2i", 0.343, 0.237, 0.873], ["H", "2i", 0.368, 0.03, 0.146], ["As", "2i", 0.2692, 0.6572, 0.1056], ["O", "2i", 0.0076, 0.2762, 0.8136], ["O", "2i", 0.1745, 0.6532, 0.9633], ["O", "2i", 0.3995, 0.4836, 0.1521], ["O", "2i", 0.4826, 0.1983, 0.8969], ["N", "2i", 0.0123, 0.9837, 0.6862], ["N", "2i", 0.0297, 0.2922, 0.2906], ["N", "2i", 0.1802, 0.4929, 0.6248], ["N", "2i", 0.2708, 0.1196, 0.1664], ["S", "2i", 0.3455, 0.76, 0.5244]]}}, "values": {"formation_energy_eV_per_atom": -0.604, "energy_above_hull_meV_per_atom": 94, "cohesive_energy_eV_per_atom": 4.09, "band_gap_eV": 3.7, "gap_is_direct": false, "least_direct_gap_eV": 3.77, "density_g_per_cm3": 2.02, "volume_Å3_per_atom": 10.21, "magnetic_order": "none", "covalent_groups_of_non_metals_per_formula_unit": {"C2H7N4S": 1, "H2AsO4": 1}, "dimensions_of_bonding": 0, "is_polar": false, "nearest_neighbours_Å": {"H–N": 1.01, "H–O": 1.01, "C–N": 1.31, "As–O": 1.66, "C–S": 1.69}, "neighbours": {"C1": "3 N (1 at 1.31, 1 at 1.33 and 1 at 1.36 Å)", "C2": "2 N at 1.32 and 1.38 Å (113° apart) and 1 S at 1.69 Å", "H1, H2, H3 and H9": "1 N at 1.02 to 1.04 Å, facing 1 O at 1.76 to 1.94 Å (N–H···O 162 to 177°)", "H4": "1 N at 1.02 Å, facing 1 S at 2.17 Å (N–H···S 138°)", "H5 and H8": "1 O at 1.01 to 1.02 Å, facing 1 O at 1.54 to 1.57 Å (O–H···O 170 to 176°)", "H6": "1 N at 1.02 Å, facing 1 S at 2.38 Å (N–H···S 162°)", "H7": "1 N at 1.01 Å, facing 1 O at 2.30 Å (N–H···O 134°)", "As": "4 O (2 at 1.66, 1 at 1.72 and 1 at 1.74 Å) [AsO₄ tetrahedron, angles 103 to 114°]", "O1 and O3": "1 H at 1.54 to 1.57 Å (bonded to another atom) and 1 As at 1.66 Å", "O2 and O4": "1 H at 1.01 to 1.02 Å and 1 As at 1.72 to 1.74 Å", "N1, N3 and N4": "2 H at 1.01 to 1.02 Å (116 to 122° apart) and 1 C at 1.31 to 1.33 Å", "N2": "1 H at 1.04 Å and 2 C at 1.36 and 1.38 Å (C–N–C 130°)", "S": "1 C at 1.69 Å"}, "lowest_mixture_of_other_formulas": [{"formula": "NH4CH2O2N", "space_group": "Ibam", "share_of_atoms": 0.458, "formation_energy_eV_per_atom": -0.731, "structure_is_from": "the Materials Project"}, {"formula": "NH4HCO3", "space_group": "Pccn", "share_of_atoms": 0.357, "formation_energy_eV_per_atom": -0.965, "structure_is_from": "the Materials Project"}, {"formula": "As4S4", "space_group": "P2_1/c", "share_of_atoms": 0.095, "formation_energy_eV_per_atom": -0.163, "structure_is_from": "the Materials Project"}, {"formula": "N2", "space_group": "P4_2/mnm", "share_of_atoms": 0.071, "formation_energy_eV_per_atom": -0.047, "structure_is_from": "the Materials Project"}, {"formula": "C", "share_of_atoms": 0.018}], "energy_above_that_mixture_meV_per_atom": 94}, "measured": ["The calculation began from the structure of COD 2016636 (Janczak and Perpétuo, Acta Crystallographica C, 2008, doi:10.1107/S0108270108013504).", "Measured: volume 10.75 Å³/atom (295 K, diffraction)."], "notes_on_the_results": {"notes": ["DFT reaches this structure both by itself and after a learned potential has taken the relaxation's first steps. No distortion of lower symmetry was looked for, except any that an order of spins or orbitals brings, so the crystal may be unstable against one.", "Its volume ends 5% smaller than in the measured structure from which it began. The calculation leaves out thermal and zero-point expansion.", "Through its 3 N, C1 shares a corner with 1 C (C–N–C 130°). Through its 2 N and 1 S, C2 shares a corner with 1 C (C–N–C 130°). Through its 4 O, As shares no corner.", "The strongest bonds, judged by their lengths, form separate C₂H₇N₄S and H₂AsO₄ groups, and the shortest contact between those is H–O at 1.54 Å. That joins two of one kind of part, and not parts of different kinds. Between atoms other than H it is O–O at 2.55 Å.", "The formation energy is relative to graphite, H₂ molecules, grey As, O₂ molecules, N₂ molecules and orthorhombic S₈.", "The relaxed crystal is itself among the listed phases, one from the Materials Project, and the Materials Project or the COD lists a sample in its space group.", "No moments survive from a start with parallel spins.", "The band gap is indirect, from the zone-boundary point k = (0.5, 0, 0.5) to a point near k = (0.37, 0.37, 0.38). The least direct gap lies at a point near k = (0.37, 0.21, 0.46). Here k is in the reciprocal axes of the conventional cell."]}, "run_times": {"relaxation_and_ground_state": ["The learned potential PET-MAD, first guess at the structure, which DFT may not use (42 atoms): 34 s on 4 vCPUs (AMD EPYC).", "r²SCAN+rVV10 single point, 2 runs (42 atoms, 20 k-points, spin-polarised): 18 s each on 16 vCPUs (Intel Xeon).", "r²SCAN+rVV10 relaxation, 5 runs (42 atoms): from 11 s (24 k-points, 2 steps) to 71 s (20 k-points, 19 steps) on 16 vCPUs (Intel Xeon), summing to 2.6 min.", "r²SCAN+rVV10 single point with band energies, 3 runs (42 atoms, 24 k-points): from 9 s (bands at 15 k-points) to 23 s (bands at 107 k-points) on 16 vCPUs (Intel Xeon), summing to 50 s.", "Together these used 66 vCPU-minutes."]}}